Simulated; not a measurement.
{"formula": "TiNi4Pt", "space_group": "P6/mmm", "property": "relaxed structure and formation energy", "method": {"name": "r²SCAN", "program": "dft", "known_error": "On magnetic metals in our tests, it missed measured formation enthalpies by 0.08 eV per atom and volumes by 2% on average. Its competing phases and elements may have used any of our builds. Put on one zero, their energies agreed within 0.13 meV per atom in nine of ten, but about one magnetic run in fifty ended in another state."}, "notes": ["A learned potential took the relaxation's first steps, and DFT finished it. No distortion of lower symmetry was looked for, except any that an order of spins or orbitals brings, so the crystal may be unstable against one.", "The values with spin–orbit coupling rest on a further run, with no atom moved and the spins started along c. All the others leave it out.", "The hull is built from a list of measured and predicted phases of these elements, in the same method. Most of those were relaxed by a learned potential and then loosely by DFT, which in a few left the potential's cell as it was.", "In our tests the cohesive energies of 22 transition metals missed by 0.4 eV per atom on average, and a compound carries its elements' errors in proportion.", "The states at the Fermi level are averaged over about 0.1 eV.", "The formation energy is relative to ω-Ti (lower in r²SCAN than its usual form), ferromagnetic fcc Ni and fcc Pt.", "Our list of phases has no other structure of this formula, so none was compared."], "caution": "Some of these results are doubtful; see the notes after them.", "structure": {"cell": {"a": 4.055, "c": 5.085}, "sites": [["Ti", "1a", 0, 0, 0], ["Ni", "4h", "1/3", "2/3", 0.2529], ["Pt", "1b", 0, 0, 0.5]], "relaxed_in": "r²SCAN", "before_relaxation": {"source": "a calculated one from the Alexandria database", "space_group": "P6/mmm", "cell": {"a": 4.097, "c": 5.106}, "sites": [["Ti", "1a", 0, 0, 0], ["Ni", "4h", "1/3", "2/3", 0.2519], ["Pt", "1b", 0, 0, 0.5]]}}, "values": {"formation_energy_eV_per_atom": -0.344, "energy_above_hull_meV_per_atom": 100, "cohesive_energy_eV_per_atom": 5.17, "band_gap_eV": 0.0, "states_at_fermi_level_per_eV_per_atom": 0.6, "unenhanced_sommerfeld_coefficient_mJ_per_K2_per_mol_of_atoms": 1.42, "density_g_per_cm3": 10.95, "volume_Å3_per_atom": 12.07, "magnetic_order": "antiferromagnetic", "kind_of_order_is_decided_in_this_method": false, "net_moment_μB_per_formula_unit": 0.0, "formation_energy_with_spin_orbit_eV_per_atom": -0.343, "band_gap_with_spin_orbit_eV": 0.0, "states_at_fermi_level_with_spin_orbit_per_eV_per_atom": 0.65, "dimensions_of_bonding": 3, "is_polar": false, "nearest_neighbours_Å": {"Ni–Ni": 2.34, "Ti–Pt": 2.54}, "neighbours": {"Ti": "2 Pt at 2.54 Å and 12 Ni at 2.67 Å", "Ni": "5 Ni (3 at 2.34, 1 at 2.51 and 1 at 2.57 Å), 3 Pt at 2.66 Å and 3 Ti at 2.67 Å", "Pt": "2 Ti at 2.54 Å and 12 Ni at 2.66 Å"}, "lowest_mixture_of_other_formulas": [{"formula": "TiNi2Pt", "space_group": "Cmcm", "share_of_atoms": 0.667, "formation_energy_eV_per_atom": -0.666, "structure_is_by_analogy": true}, {"formula": "Ni", "share_of_atoms": 0.333}], "energy_above_that_mixture_meV_per_atom": 100}, "notes_on_the_results": {"notes": ["The magnetic order is undecided, since the lowest states are too close to rank with confidence. DFT often gives a metal weak moments that the real one lacks, so this one's may not be real."]}, "run_times": {"relaxation_and_ground_state": ["The learned potential PET-OMat, first guess at the structure, which DFT may not use (6 atoms): 9 s on 4 vCPUs (AMD EPYC).", "r²SCAN single point, 14 runs: from 10 s (6 atoms, 800 k-points, light settings) to 44 s (12 atoms, 400 k-points, spin-polarised, light settings) on 4 vCPUs (Intel Xeon), summing to 6.1 min.", "r²SCAN single point, 9 runs (12 atoms, spin-polarised): from 14 s (720 k-points) to 33 s (432 k-points, light settings) on 16 vCPUs (Intel Xeon), summing to 3.5 min.", "r²SCAN relaxation, 3 runs (6 atoms, 648 k-points, spin-polarised, 5 steps): 21 to 44 s each on 4 vCPUs (Intel Xeon), summing to 88 s.", "r²SCAN relaxation, 2 runs (12 atoms, 324 k-points, spin-polarised, 2 steps): 15 to 41 s each on 16 vCPUs (Intel Xeon).", "r²SCAN single point with band energies (6 atoms, 1,440 k-points, bands at 228 k-points, spin-polarised): 19 s on 16 vCPUs (Intel Xeon).", "r²SCAN single point with density of states (6 atoms, 294 k-points, 2,352-point k-mesh for the density of states, spin-polarised): 37 s on 4 vCPUs (Intel Xeon).", "r²SCAN+SOC single point with density of states (6 atoms, 294 k-points, 2,352-point k-mesh for the density of states): 15 s on 16 vCPUs (AMD EPYC).", "Together these used 1.9 vCPU-hours."]}}